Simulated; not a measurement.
{"property": "binding energies and charge levels of a defect pair", "host": "zinc-blende ZnTe", "formula": "ZnTe", "space_group": "F-43m", "defect": "an interstitial H next to an interstitial H", "symbol": "H_i–H_i", "method": "The defects' values and the gaps are calculated by DFT, and not measured. The main ones are the hybrid HSE06's, with r²SCAN's beside them where those were obtained. The program is the DFT code, a plane-wave PAW code, at 420 eV, with one mean-value k-point in each supercell. In every functional the cell is held at r²SCAN's lattice, and the host's sites and the distances between them are r²SCAN's. At each charge r²SCAN relaxed many starts in the small cell (sites, bonds made or broken, spins and random moves), and the best of those in the main cell. HSE06 then relaxed the best few at the charges that might be stable, with further starts where a carrier might settle on one atom. Charged cells have Kumagai and Oba's correction (Phys. Rev. B 89, 195205), by our own code, with the static permittivity. Band edges are the perfect crystal's in the same functional, a hybrid's from a coarse mesh plus r²SCAN's change to a fine one, and they aren't shifted to the measured gap. As a check of the size, r²SCAN's lowest structures were relaxed again in the large cell. There is no spin–orbit coupling, dispersion term or vibrational energy. Each run's spin is collinear and fixed. Open shells with no net spin were tried only on dangling bonds in a covalent crystal, or where some moments had turned over by themselves. Holes on separate anions were mostly tried only with parallel spins, so their net spin is undecided.", "known_error": "Against 60 measured levels of pairs, most of them in Si and none a deep one in an oxide, this method's HSE06 missed by 0.09 eV on average and by at most 0.42, so close levels or spins may be in the wrong order, and 14 of the 60 came out metastable or at or beyond a band's edge. Against 18 measured binding energies HSE06 missed by 0.21 eV on average and by at most 0.74, nearly always binding too strongly. Other functionals' values weren't checked against measurements. Levels in wide-gap oxides and nitrides are probably less sure, since they move with the share of exact exchange. The large cell moved about 95% of r²SCAN's levels and bindings by 0.09 eV or less, though it tends to move a layered host's further. Searching 61 defects again, with three times the random moves, found a lower state in HSE06 for 5 of them, by 0.2 to 0.5 eV, and at 7 of 183 stable charges.", "definitions": "The two parts are nearest neighbours of their kinds of site, and an interstitial lies beside its partner or on an atom beside it. A binding energy is the separate parts' energy less the pair's, so it's positive where they attract. At a fixed charge the parts share it in the cheapest way that their counted states allow, which may leave a hole (h⁺) or an electron (e⁻) to the crystal. At a given Fermi level each has its own stable charge, and electrons come and go at that level. A neutral defect is the lowest of its neutral state and its charged ones with their carriers given to the crystal, at the band's edge or self-trapped. Each charge has the lowest sites, shape and spin that were found for it, so a level may join states on unlike sites. Levels are thermodynamic. Stable charges, structures and unlabelled values are HSE06's. A level at or just beyond an edge is of a localised state, and may lie inside the real gap, above all where HSE06's is too narrow. Another functional's values are for the same charges, from its own valence band, and may lie outside its own gap. They're left out where no such state was obtained in it, or its lowest isn't counted. A state isn't counted if a carrier has over 30% of its weight spread on the far half of the atoms, so shallow, hydrogen-like levels are missing, and such a donor or acceptor shows as charged across the gap. Nor is one in which the host breaks down at an extreme charge, by joining its anions with more holes than the parts bring or by further atoms leaving their sites, though most that have a milder charge's shape do count, as do most pairs with v_O at +2. Such states weren't searched in full. A state's energy is its cell's less the perfect cell's, with its electrons exchanged at the valence band's top and no reservoir for its atoms. Its nearest atoms are in Å from its middle. An atom's moment is the spin in its share of the cell, which can be a neighbour's dangling bond's. A small v is a vacancy.", "notes_with_values_in_HSE06_unless_they_name_another_method": [], "band_gap_eV": {"HSE06": 2.24, "r2SCAN": 1.79}, "binding_energies": {"at_fixed_charge": [{"reaction": "H_i(-1) + H_i(+1) → H_i–H_i(0)", "binding_eV": {"HSE06": 2.68, "r2SCAN": 2.56, "r2SCAN_in_the_large_cell": 2.56}}], "by_fermi_level_in_HSE06": [{"fermi_level": "the valence band's top", "reaction": "H_i(+1) + H_i(+1) + 2 e⁻ → H_i–H_i(0)", "binding_eV": {"HSE06": 0.4}}, {"fermi_level": "mid-gap", "reaction": "H_i(+1) + H_i(+1) + 2 e⁻ → H_i–H_i(0)", "binding_eV": {"HSE06": 2.64}}, {"fermi_level": "the conduction band's bottom", "reaction": "H_i(-1) + H_i(-1) → H_i–H_i(0) + 2 e⁻", "binding_eV": {"HSE06": 0.49}}], "between_neutral_defects_in_HSE06": {"binding_eV": {"HSE06": 3.6}, "with_their_carriers_in_the_crystal": []}}, "stable_charges_in_HSE06": [0], "charge_transition_levels": [], "parts_alone": {"H_i": {"stable_charges_in_HSE06": [1, -1], "charge_transition_levels": [{"transition": "(+1/-1)", "above_valence_band_eV": {"HSE06": 1.14, "r2SCAN": 0.82, "r2SCAN_in_the_large_cell": 0.82}, "below_conduction_band_in_HSE06_eV": 1.1}], "levels_of_metastable_charges_between": [{"transition": "(+1/0)", "above_valence_band_eV": {"HSE06": 1.6, "r2SCAN": 1.22, "r2SCAN_in_the_large_cell": 1.22}, "below_conduction_band_in_HSE06_eV": 0.64}, {"transition": "(0/-1)", "above_valence_band_eV": {"HSE06": 0.68, "r2SCAN": 0.42, "r2SCAN_in_the_large_cell": 0.42}, "below_conduction_band_in_HSE06_eV": 1.55}]}}, "states": [{"method": "HSE06", "charge": 2, "stable_for_fermi_levels_eV": null, "net_spin_μB": 0, "structure": "One H lies between the sites, with 1 Te at 1.67 Å. One H lies between the sites, with 1 Te at 1.67 Å. Those two atoms are 4.68 Å apart. Of the host's other atoms, these have drawn apart: Zn–Te from 2.65 to 3.72 Å and Te–Zn from 2.65 to 3.76 Å.", "energy_eV": {"HSE06": -30.388}, "of_which_Kumagai_Oba_correction_eV": 0.427}, {"method": "HSE06", "charge": 0, "stable_for_fermi_levels_eV": [0.0, 2.24], "net_spin_μB": 0, "structure": "One H lies between the sites, with 1 H at 0.75 Å, 4 Zn at 2.48 to 2.92 Å and 1 Te at 2.70 Å. One H lies between the sites, with 1 H at 0.75 Å, 4 Zn at 2.49 to 2.94 Å and 1 Te at 2.70 Å. Those two atoms are 0.75 Å apart.", "energy_eV": {"HSE06": -31.134}, "of_which_Kumagai_Oba_correction_eV": 0, "nearest_atoms": ["H -0.37 -0.02 0.01", "H 0.37 0.02 -0.01", "Zn -1.54 -1.56 1.56", "Zn 1.54 1.55 1.56", "Zn 1.54 -1.56 -1.55", "Zn -1.54 1.55 -1.55", "Te -3.07 0.00 0.00", "Te 3.08 0.00 0.00", "Te 0.00 3.08 0.01", "Te 0.01 0.00 -3.08", "Te 0.00 -3.08 0.00", "Te 0.00 0.00 3.08"]}], "search": {"charges_tried": [-2, -1, 0, 1, 2, 3, 4], "r2SCAN_relaxations_in_the_small_cell": 454, "r2SCAN_relaxations_in_the_main_cell": 35, "HSE06_relaxations": 4}, "host_crystal": {"lattice": "relaxed in r²SCAN", "primitive_cell_Å": ["3.0569 -3.0569 0.0000", "-3.0569 0.0000 -3.0569", "3.0569 3.0569 0.0000"], "atoms_Å": ["Zn 0.0000 0.0000 0.0000", "Te 1.5284 -1.5284 -1.5284"], "static_permittivity_in_r2SCAN_xx_yy_zz": [10.5, 10.5, 10.5], "supercells": {"small": {"atoms": 64, "nearest_image_Å": 12.2}, "main": {"atoms": 216, "nearest_image_Å": 18.3, "matrix": [[-3, -6, -3], [-3, 0, 3], [-3, 0, -3]], "k_point": [0.23, -0.23, -0.25]}, "large": {"atoms": 384, "nearest_image_Å": 24.5}}}, "run_times": ["search of many r²SCAN relaxations, four at a time, in the small cell, 9 runs (65 to 66 atoms): 1,506 to 4,760 s each on 16 vCPUs (AMD EPYC).", "r²SCAN relaxation, in the main cell, 36 runs: 6 to 20 s each on one H100.", "HSE06 band edges, in the primitive cell (2 atoms): 12 s on 32 vCPUs (AMD EPYC).", "r²SCAN band edges, in the primitive cell, 2 runs (2 atoms): 6 to 27 s each on 32 vCPUs (AMD EPYC).", "HSE06 relaxation, in the main cell, 5 runs: 19 to 26 s each on one H100.", "r²SCAN relaxation, in the large cell, 3 runs: 12 to 21 s each on one H100."]}